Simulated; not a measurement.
{"formula": "RbSmTe2", "space_group": "R-3m", "property": "orbital make-up of the electronic states", "method": {"name": "r²SCAN+rVV10, with Löwdin's projections of the states", "program": "our DFT code", "known_error": "In our tests on 61 crystals, our DFT code and VASP agreed within 0.05 eV on a centre and 1 point on a share nine times in ten, but another choice of orbitals often changes a share by 10 to 60% of itself, and typically moves a centre by 0.1 eV, or by 0.3 for an early metal's d and 0.7 for a metal's p."}, "notes": ["Our DFT code projects the states on free atoms' orbitals, made orthogonal by Löwdin's method, and our own script averages over energy, so counts and shares are approximate.", "A shell's centre is the mean energy of the middle 80% of its filled states, over all its element's atoms, and its marks are the means around their 10% and 90% points. Its count includes its share of the bonds, so a formally empty shell has one too.", "Energies are from the valence-band top, and states are counted down to −17 eV. A shell may have gaps between its marks, so its centre is a mean and needn't be a level. Weight in a distant band can pull a mark far out, and the centre too.", "The shares of the highest filled and the lowest empty state are means over any states that are degenerate with them. Those within 0.3 eV can differ, since a flatter band nearby can outweigh that state.", "The rest of the states lies in shells that aren't named, such as most elements' outer s, or in no orbital, as between the atoms. Most metals' empty p shells aren't projected on, so their neighbours' counts and shares take in part of that weight.", "The d shell of Sm is wide enough to take in part of the neighbours' states, so its weight in the filled states can be too high.", "These states are calculated without spin–orbit coupling, which would split Rb 4p and Te 5p.", "The remaining notes are on the crystal's structure and ground state.", "Sm is calculated as trivalent, with its 4f electrons held in the core, so their moment and levels are left out. Its PAW file is pslibrary's, regenerated with an added f projector that was set by agreement with VASP.", "Sm's empty 4f level may really lie below the conduction band, and narrow the gap.", "The gap in r²SCAN+rVV10 is typically 20 to 30% too narrow, by our tests.", "With spin–orbit coupling a gap in r²SCAN+rVV10 is usually too narrow, so it needn't be nearer the real one than the gap without.", "The ground state's values with spin–orbit coupling are our DFT code's without it, plus the changes that VASP finds in r²SCAN, since our DFT code can't add it with our PAW files that hold 4f electrons in the core."], "caution": "The crystal's structure or ground state is in some doubt; see the notes after the results.", "values": {"filled_shells": {"Rb 4p": {"electrons_per_atom": 6.0, "centre_eV": -11.08, "lower_mark_eV": -11.3, "upper_mark_eV": -10.6}, "Sm 5d": {"electrons_per_atom": 1.8, "centre_eV": null, "lower_mark_eV": null, "upper_mark_eV": -1.2}, "Te 5s": {"electrons_per_atom": 1.7, "centre_eV": -9.95, "lower_mark_eV": -10.7, "upper_mark_eV": -9.7}, "Te 5p": {"electrons_per_atom": 4.8, "centre_eV": -1.58, "lower_mark_eV": -2.6, "upper_mark_eV": -0.7}}, "shares_within_0.3_eV_of_the_valence_band_top_percent": {"Te 5p": 94, "Sm 5d": 4, "the rest": 2}, "shares_within_0.3_eV_of_the_conduction_band_bottom_percent": {"Sm 5d": 77, "Te 5p": 8, "the rest": 15}, "shares_of_the_highest_filled_state_percent": {"Te 5p": 99, "the rest": 1}, "shares_of_the_lowest_empty_state_percent": {"Sm 5d": 78, "Te 5p": 6, "the rest": 16}}, "structure": {"cell": {"a": 4.555, "c": 25.334}, "sites": [["Rb", "3a", 0, 0, 0], ["Sm", "3b", 0, 0, 0.5], ["Te", "6c", 0, 0, 0.2352]], "relaxed_in": "r²SCAN+rVV10", "starting_structure": "a calculated one from the Materials Project"}, "ground_state": {"method": "r²SCAN+rVV10", "program": "our DFT code", "energy_above_hull_meV_per_atom": 0, "magnetic_order_without_4f_moments": "none"}, "notes_on_the_results": {"notes": ["Part of Sm 5d lies far down, among the s bands, which pull its lower mark down to −8.1 eV, and can pull its centre too, which comes out at −2.25 eV, so neither is given as a value.", "The highest energy at which Rb 4p holds most of the states is −10.91 eV, and the next band begins 0.25 eV above that.", "The remaining notes are on the crystal's structure and ground state.", "The ground state's band edges weren't searched for again with spin–orbit coupling, so its gap with that may be too wide."]}, "run_times": {"this_property": ["Our DFT code, r²SCAN+rVV10 single point with density of states (4 atoms, 7×7×7 k-mesh, 14×14×14 k-mesh for the density of states): 11 s on 16 vCPUs (AMD EPYC)."]}}